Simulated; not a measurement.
{"title": "A matched pair for the selective deposition of Ru: Ru(tmm)(CO)₃, with Si(nPr)Cl₃ as the inhibitor, on TiN(100) and on Si₃N₄", "precursor": "Ru(tmm)(CO)₃ [tricarbonyl(trimethylenemethane)ruthenium]", "inhibitor": "Si(nPr)Cl₃ [trichloro(propyl)silane]", "co-reactant": "H₂ [hydrogen]", "series": ["Selective deposition: Ru(tmm)(CO)₃ [tricarbonyl(trimethylenemethane)ruthenium], after each inhibitor, on two surfaces. The first is bare TiN(100), and the second is amorphous Si₃N₄ with 4.3 NH₂ and 4.3 NH per nm²"], "method": "Plane-wave PAW DFT, on periodic slabs. Learned potentials quenched any glass and proposed the poses and paths, and r²SCAN+rVV10 refined the lowest, so it gives the structures, bond lengths and charges. The other functionals' energies are single points on those structures, with hybrids only where the slab has a gap. A lower pose or path may exist, and only a few sorts of first reaction were searched. On a layer those were up to three sorts at what is left of the surface, and one attack on the inhibitor.", "known_errors": "Such calculations failed our test of whether they predict a measured selectivity. A kinetic rule, which we fixed beforehand, turned their energies into a call of growth on one surface, on the other, or with no selectivity. It was right for 22 of 50 published cases (44%), where always saying “no selectivity” is right for 25. Of the 25 selective cases it got 6 and had 3 backwards, and it called 9 of the other 25 selective. Where all the functionals agreed it was right for 19 of 38. On 24 further cases it got 11, as does that same guess. This tests the slabs, the energies and that rule together, and says nothing of any one energy's accuracy. The simpler comparisons of rates that are given here weren't tested themselves, and neither they nor the methods' agreement should be read as a forecast of whether or where a film grows. Each surface is one small, ideal patch, which is taken to stay as it is. A rate is that of the most reactive site that was found, however scarce, so a face with few such sites can seem as reactive as one with many. Steps, grain boundaries, dirt, later reactions, the precursor's decomposition in the gas and the growth of nuclei are left out, so a ratio of first steps' rates isn't a film's selectivity. This method's transition states missed our check against measurements: r²SCAN+rVV10 put 18 of 19, mostly of small molecules on silicon and metals, lower against the gas than experiments do, and was off by 0.38 eV on average (76% of their mean size, or 3.7 decades in a rate at 250 °C), and rev-vdW-DF2 by 0.30 eV (59%). A second check judged r²SCAN+rVV10's mean errors by pass marks that we fixed beforehand. Its measurements are mostly of small molecules, and its desorptions mostly of weakly bound ones, near 200 K. The 55 free-energy barriers to desorption from metals were 22% off, mostly too high, which passes, but is no better than guessing one value for all (rev-vdW-DF2 was 30% off, mostly too low, and misses). Without Au and Ag r²SCAN+rVV10's error is 32%, which would miss. The 31 on bare oxides and graphite were 18% off, which passes (rev-vdW-DF2 was 29% off, and misses). The 20 prefactors of desorption were 1.5 decades off, mostly too high, which only just passes, but is no better than guessing one value for all. The 16 free-energy barriers to a first reaction on metals were 26% off, mostly too low, which misses (rev-vdW-DF2 was 26% off, mostly too low, and misses). The 14 free-energy barriers to a layer's decomposition on metals were 51% off, mostly too high, which misses, and is no better than guessing one value for all (rev-vdW-DF2 was 50% off, and misses). The worst was four times too high, in a perfect layer that left its fragments no free site, and 3 more layers gave no value. The 10 chances that a precursor reacts at a collision were 4.2 decades off, too high in 8, which misses, and is no better than guessing one value for all (rev-vdW-DF2 was 4.0 decades off, too high in 8, and misses). About half of those references are our estimates from the dose that saturates a face, whereas the calculation is for its best site. The 12 chances that H₂ or CH₄ reacts at a collision with a metal were 1.6 decades off, too high in 12, which passes (rev-vdW-DF2 was 1.0 decades off, too high in 10, and passes). The 43 full layers' densities were 27% off, which misses. On metals the outcome was right for 42 of 43 molecules that react on heating, and 18 of 27 that leave whole, which misses. Another 5 of its slowest cases hadn't ended. No rate was checked for a precursor of Mo, Ru or Hf, on a native oxide, or for any precursor on a layer. The Si₃N₄ slab isn't in its lowest form. The values here count from the slab as it was prepared, unless they say otherwise.", "definitions": "Energies are electronic ones, in eV, with no zero-point term. A binding energy, a top and a reaction energy count from the surface and the molecule apart, and are negative where they lie lower. A reaction's top is its highest saddle, or what stands in for one, and its products may lie higher still. Its barrier is that top above the whole molecule's bound state, as it's given. No barrier was searched between that state and the gas or a path's start, so the desorption barrier is taken as the binding's size. A reaction's values are those of the site where its path was followed, and its product may lie lower at another. A table of the fastest reaction's rates takes each method's own fastest at each temperature. But on a layer each reaction's way in from the gas was followed too, and gives the top where it's the harder step. A layer's loss counts from the intact layer, with any co-reactant apart. It's that of one of the better-held molecules, so a weaker one may go sooner, and the last ones later. A method that has no value for it is given r²SCAN+rVV10's in the fates. Those and the uptakes are a freshly dosed layer's, before any co-reactant. A star marks what is bound to the surface, and ·H a molecule or ligand that has taken up a hydrogen.", "rates": {"about": "Rates are by transition-state theory, from each named method's energies on r²SCAN+rVV10's structures, with a value for each temperature. The spread is the range of the methods' logarithms. rev-vdW-DF2 and optB88-vdW are close kin, so their agreement shows little. Gases are ideal, with their translation, rigid rotation, symmetry number and spin. Calculated vibrations are r²SCAN+rVV10's harmonic ones, of the whole molecule and of the surface's light atoms that it engages. A small imaginary one counts as real, and any under 50 cm⁻¹ is raised to that. Vibrations from the clean face are r²SCAN+rVV10's harmonic ones for the same sort of state without the inhibitor, so they leave out any entropy that crowding takes. Estimated vibrations come from a rule of ours, which turns a gas's rigid motions into soft vibrations and is fitted to calculated ones, so their prefactors are only typical ones. On 919 calculated states, most of them outside that fit, it misses the free energy's thermal part by 12% on average (about 13-fold in a rate at 280 °C), and by far more with bulky ligands, so it's shifted to match a like calculated state where there is one. For a bulky precursor that is bonded or reacting on an insulator's layer, that shift instead comes from fits of ours to how tightly its structure is held, made on about 4,000 calculated states. With each face left out in turn, they miss those states' thermal part by 5% on average (about threefold in a rate at 250 °C). They're less sure in the most crowded states, and at a top that is no saddle. On a conductor's layer the same fits are used, and are less sure, since they were made on insulators. They're corrected there by half of their mean miss on the clean face, for that precursor or else for others. Every site is taken to cover 0.2 nm², to match the calculated one, to ignore its neighbours and to trap each molecule that strikes it while it's empty. Desorption follows from that by detailed balance. “At once” marks a constant over kT/h, about 10¹³ s⁻¹, where this theory fails and no spread is given. A reaction's rate is how fast an unreacted site is converted for good, if that were its only reaction. A product can fall back until its by-product leaves, or until a further step uses it up, which is assumed to take a second. Only the time that a site spends unreacted is counted, so a rate can exceed that step's. A layer's group that leaves as a molecule counts as lost only once it's in the gas. The rate includes the wait for a molecule, so it can't exceed the collisions, and methods that all reach that limit may still differ on the barrier. Tunnelling, other conformers and a weakly bound molecule's free gliding are left out, so the spread isn't the whole error. These are single steps on an ideal face, and not rates of growth.", "celsius": [150, 250, 350], "pressures_Pa": {"precursor": 10, "inhibitor": 100, "co-reactant": 100}}, "surfaces": {"TiN(100)": {"is": "bare TiN(100)", "work_function_eV": {"r²SCAN+rVV10": 2.79}}, "Si₃N₄": {"is": "amorphous Si₃N₄ with 4.3 NH₂ and 4.3 NH per nm²", "note": "This is one patch of 1.2 nm² of one glass, whose sites differ from each other and from other patches'. Its top has tetrahedra that share an edge, which may be unusually reactive.", "slab's_band_edges_from_the_vacuum_eV": {"r²SCAN+rVV10": {"highest_filled": -4.53, "lowest_empty": -0.76}, "HSE06-D3(BJ)": {"highest_filled": -5.15, "lowest_empty": -0.75}}}}, "precursor_on_the_clean_surfaces": {"TiN(100)": {"cell": "1.16 nm², 104 atoms before the gas, 3×3 k-points and 540 eV", "whole_molecule": {"held_by": "2 bonds between its C and the face's Ti and 3 bonds between its O and the face's Ti", "shortest_distances_Å": {"its C to the face's Ti": 2.13, "its O to the face's Ti": 2.13}, "its_most_stretched_bond": "C–O, by 8%", "bader_charge_of_the_bound_molecule_e": -1.15, "binding_energy_eV": {"r²SCAN+rVV10": -1.53, "rev-vdW-DF2": -1.04, "optB88-vdW": -1.26, "spread": "0.49 eV (32%)"}, "vibrations": "calculated", "desorption": {"log10_prefactor_per_second_at_250_C": 19.3, "log10_rate_constant_per_second": {"r²SCAN+rVV10": [1.7, 5.1, 7.4], "rev-vdW-DF2": [7.6, 9.9, 11.4], "optB88-vdW": [5.0, 7.8, 9.6], "spread": [5.9, 4.8, 4.0]}}}, "fastest_reaction_by_r²SCAN+rVV10_at_250_C": {"equation": "Ru(tmm)(CO)₃ → Ru(tmm)(CO)₂* + CO*", "doubts": ["Some of these results are doubtful; see the notes after them."], "sort": "scission of its Ru–CO bond", "lengths_at_its_top_Å": {"Ru–C, parting": 2.74}, "bader_charge_of_the_gas's_atoms_at_its_end_e": -1.15, "reaction_energy_eV": {"r²SCAN+rVV10": -1.75, "rev-vdW-DF2": -1.32, "optB88-vdW": -1.57, "spread": "0.43 eV (25%)"}, "vibrations": "calculated", "log10_prefactor_per_second_at_250_C": 13.1, "notes_on_the_results": {"doubts": ["By r²SCAN+rVV10 at 250 °C its product mostly falls back, so its rate rests on the assumed further step, and would be higher if that is quicker, as when its parts move apart on the metal or one of them desorbs.", "Its reaction energy is that of a lower form of the product, to which no way was calculated."]}}, "other_reactions": [{"equation": "Ru(tmm)(CO)₃ → RuC₇H₆O₃*, with new covalent bonds", "r²SCAN+rVV10": {"reaction_energy_eV": -1.32}, "notes_on_the_results": {"doubts": ["At 250 °C its product mostly falls back."]}}, {"equation": "Ru(tmm)(CO)₃ → C₇H₅O₃Ru* + H*, by C–H scission, with the H going to the face's N", "r²SCAN+rVV10": {"reaction_energy_eV": 0.11}, "notes_on_the_results": {"doubts": ["At 250 °C its product mostly falls back."]}}]}, "Si₃N₄": {"cell": "1.16 nm², 105 atoms before the gas, 1×1 k-points and 540 eV", "whole_molecule": {"held_by": "no bond or hydrogen bond, going by distances", "shortest_distances_Å": {"its H to the face's N": 2.42}, "bader_charge_of_the_bound_molecule_e": -0.03, "binding_energy_eV": {"r²SCAN+rVV10": -0.68, "rev-vdW-DF2": -0.58, "optB88-vdW": -0.78, "HSE06-D3(BJ)": -0.76, "ωB97M-V": -0.72, "spread": "0.20 eV (29%)"}, "vibrations": "calculated", "desorption": {"log10_prefactor_per_second_at_250_C": 17.0, "log10_rate_constant_per_second": {"r²SCAN+rVV10": [10.3, 11.6, 12.4], "rev-vdW-DF2": [11.5, 12.6, "at once"], "optB88-vdW": [9.1, 10.6, 11.7], "HSE06-D3(BJ)": [9.3, 10.8, 11.8], "ωB97M-V": [9.8, 11.2, 12.1], "spread": [2.4, 2.0, null]}}}, "fastest_reaction_by_r²SCAN+rVV10_at_250_C": {"equation": "Ru(tmm)(CO)₃ → Ru(tmm)(CO)₂* + CO", "sort": "loss of its CO to the gas", "lengths_at_its_top_Å": {"Ru–C, parting": 2.59, "Ru–N, forming": 2.79}, "reaction_energy_with_the_by_product_in_the_gas_eV": {"r²SCAN+rVV10": 0.4, "rev-vdW-DF2": 0.5, "optB88-vdW": 0.27, "HSE06-D3(BJ)": 0.17, "ωB97M-V": 0.06, "spread": "0.44 eV (110%)"}, "desorption_barrier_of_the_by_product_eV": {"r²SCAN+rVV10": 0.23, "rev-vdW-DF2": 0.2, "optB88-vdW": 0.27, "HSE06-D3(BJ)": 0.23, "ωB97M-V": 0.22, "spread": "0.07 eV (30%)"}, "vibrations": "calculated", "log10_prefactor_per_second_at_250_C": 13.0}, "other_reactions": [{"equation": "N–H* + Ru(tmm)(CO)₃ → N–Ru(CO)₃(tmm·H)*", "doubts": ["Some of these results are doubtful; see the notes after them."], "r²SCAN+rVV10": {"reaction_energy_eV": -0.41}, "notes_on_the_results": {"doubts": ["At 250 °C its product mostly falls back.", "Its saddle is very loose, or another motion's.", "Its reaction energy is that of a lower form of the product, to which no way was calculated."]}}, {"equation": "Ru(tmm)(CO)₃ → RuC₇H₆O₃(NH₂)*, with what it took from the face in brackets", "r²SCAN+rVV10": {"reaction_energy_eV": -0.61}}]}}, "inhibitor_on_the_clean_surfaces": {"TiN(100)": {"cell": "1.16 nm², 104 atoms before the gas, 3×3 k-points and 510 eV", "whole_molecule": {"held_by": "1 bond between its Si and the face's N and 3 bonds between its Cl and the face's Ti", "shortest_distances_Å": {"its Si to the face's N": 1.72, "its Cl to the face's Ti": 2.5}, "its_most_stretched_bond": "Si–Cl, by 17%", "bader_charge_of_the_bound_molecule_e": -0.04, "binding_energy_eV": {"r²SCAN+rVV10": -1.91, "rev-vdW-DF2": -1.63, "optB88-vdW": -1.82, "spread": "0.28 eV (15%)"}, "vibrations": "calculated", "desorption": {"log10_prefactor_per_second_at_250_C": 18.7, "log10_rate_constant_per_second": {"r²SCAN+rVV10": [-2.8, 1.3, 4.1], "rev-vdW-DF2": [0.6, 4.1, 6.4], "optB88-vdW": [-1.7, 2.2, 4.9], "spread": [3.4, 2.8, 2.3]}}}, "fastest_reaction_by_r²SCAN+rVV10_at_250_C": {"equation": "Si(nPr)Cl₃ → Si(nPr)Cl₂* + Cl*", "doubts": ["Some of these results are doubtful; see the notes after them."], "sort": "scission of its Si–Cl bond", "lengths_at_its_top_Å": {"Si–Cl, parting": 3.44}, "bader_charge_of_the_gas's_atoms_at_its_end_e": -0.01, "reaction_energy_eV": {"r²SCAN+rVV10": -2.1, "rev-vdW-DF2": -1.76, "optB88-vdW": -1.99, "spread": "0.34 eV (16%)"}, "vibrations": "calculated", "log10_prefactor_per_second_at_250_C": 13.0, "notes_on_the_results": {"doubts": ["By r²SCAN+rVV10 at 250 °C its product mostly falls back, so its rate rests on the assumed further step, and would be higher if that is quicker."]}}, "other_reactions": [{"equation": "Si(nPr)Cl₃ → SiC₃H₇Cl₂* + Cl*", "r²SCAN+rVV10": {"reaction_energy_eV": -2.6}}]}, "Si₃N₄": {"cell": "1.16 nm², 105 atoms before the gas, 1×1 k-points and 510 eV", "whole_molecule": {"held_by": "no bond or hydrogen bond, going by distances", "shortest_distances_Å": {"its Cl to the face's H": 2.68}, "bader_charge_of_the_bound_molecule_e": -0.02, "binding_energy_eV": {"r²SCAN+rVV10": -0.68, "rev-vdW-DF2": -0.61, "optB88-vdW": -0.82, "HSE06-D3(BJ)": -0.84, "ωB97M-V": -0.75, "spread": "0.23 eV (34%)"}, "vibrations": "calculated", "desorption": {"log10_prefactor_per_second_at_250_C": 17.5, "log10_rate_constant_per_second": {"r²SCAN+rVV10": [10.6, 12.0, 12.8], "rev-vdW-DF2": [11.5, 12.6, "at once"], "optB88-vdW": [8.9, 10.6, 11.7], "HSE06-D3(BJ)": [8.8, 10.4, 11.6], "ωB97M-V": [9.8, 11.2, 12.2], "spread": [2.7, 2.2, null]}}}, "fastest_reaction_by_r²SCAN+rVV10_at_250_C": {"equation": "N–H* + Si(nPr)Cl₃ → N–Si(nPr)Cl₂* + HCl", "sort": "exchange of its Cl with the face's N–H", "lengths_at_its_top_Å": {"N–H, parting": 1.02, "Si–Cl, parting": 2.15, "Si–N, forming": 2.12}, "vibrations": "calculated", "log10_prefactor_per_second_at_250_C": 10.5}}}, "inhibitor_layers": {"TiN(100)": {"form": "a layer of SiC₃H₇Cl₂ and Cl from Si(nPr)Cl₃, held by Si–Ti and Cl–Ti bonds (Si(nPr)Cl₃ → SiC₃H₇Cl₂* + Cl*)", "doubts": ["Some of these results are doubtful; see the notes after them."], "molecules_in_the_cell": 3, "molecules_per_nm2": 1.7, "height_Å": 5.8, "bonds_to_the_face_of_its_largest_fragment": {"Si–Ti": {"for_each_molecule": 1.0, "mean_Å": 2.62}, "Cl–Ti": {"for_each_molecule": 2.0, "mean_Å": 2.66}}, "share_of_the_face_hidden_from_above": 0.79, "widest_opening_from_above_Å": 3.3, "widest_opening_with_one_missing_Å": 5.7, "energy_of_adding_the_first_eV": {"r²SCAN+rVV10": -2.56, "rev-vdW-DF2": -2.19, "optB88-vdW": -2.46, "spread": "0.37 eV (14%)"}, "loss_by_H₂": {"equation": "C₃H₇Cl₂Si* + H₂ → C₃H₈Cl₂Si + H*", "doubts": ["Some of these results are doubtful; see the notes after them."], "note": "In r²SCAN+rVV10 its top is crossed far faster than this, and the rate is set by the escape of what leaves.", "reaction_energy_with_the_by_product_adsorbed_eV": {"r²SCAN+rVV10": 0.46, "rev-vdW-DF2": 0.63, "optB88-vdW": 0.58, "spread": "0.17 eV (37%)"}, "reaction_energy_with_the_by_product_in_the_gas_eV": {"r²SCAN+rVV10": 1.97, "rev-vdW-DF2": 1.98, "optB88-vdW": 2.15, "spread": "0.18 eV (9%)"}, "vibrations": "calculated", "log10_rate_per_molecule_per_second": {"r²SCAN+rVV10": [-14.2, -9.8, -6.9], "rev-vdW-DF2": [-14.3, -9.9, -6.9], "optB88-vdW": [-16.2, -11.5, -8.3], "spread": [2.0, 1.7, 1.4]}, "notes_on_the_results": {"doubts": ["The layer is crowded, in that its weakest molecule gains 0.3 eV less than a lone one in r²SCAN+rVV10. Any one molecule's loss can relieve that, so a fast loss may only thin the layer."]}}, "notes_on_the_results": {"doubts": ["The program warned of the cell with 1 molecule (density in vacuum).", "The program warned of the cell with 2 molecules (density in vacuum).", "The program warned of the cell with 3 molecules (density in vacuum).", "The program warned of the cell with 4 molecules (density in vacuum).", "The program warned of the layer with a hole (density in vacuum)."]}}, "Si₃N₄": {"form": "a layer of SiC₃H₇Cl₂ from Si(nPr)Cl₃, held by Si–N bonds, in place of some of the face's H (Si(nPr)Cl₃ + H* → SiC₃H₇Cl₂* + HCl)", "doubts": ["Some of these results are doubtful; see the notes after them."], "molecules_in_the_cell": 3, "molecules_per_nm2": 2.6, "height_Å": 5.2, "bonds_to_the_face": {"Si–N": {"for_each_molecule": 1.0, "mean_Å": 1.69}}, "share_of_the_face_hidden_from_above": 0.86, "widest_opening_from_above_Å": 2.5, "widest_opening_with_one_missing_Å": 4.0, "face's_protons_left_in_the_cell": {"N–H": 12}, "energy_of_adding_the_first_eV": {"r²SCAN+rVV10": -0.54, "rev-vdW-DF2": -0.52, "optB88-vdW": -0.7, "HSE06-D3(BJ)": -0.77, "ωB97M-V": -0.68, "spread": "0.25 eV (46%)"}, "loss_by_heat": {"equation": "C₃H₈Cl₂NSi* + H* → C₃H₉Cl₂NSi", "doubts": ["Some of these results are doubtful; see the notes after them."], "reaction_energy_with_the_by_product_in_the_gas_eV": {"r²SCAN+rVV10": 3.14, "rev-vdW-DF2": 2.82, "optB88-vdW": 3.2, "HSE06-D3(BJ)": 3.37, "ωB97M-V": 3.46, "spread": "0.64 eV (20%)"}, "vibrations": "calculated", "log10_rate_per_molecule_per_second": {"r²SCAN+rVV10": [-19.3, -13.1, -8.8], "rev-vdW-DF2": [-17.2, -11.4, -7.4], "optB88-vdW": [-18.3, -12.2, -8.0], "HSE06-D3(BJ)": [-19.6, -13.0, -8.7], "ωB97M-V": [-20.8, -14.1, -9.6], "spread": [3.6, 2.7, 2.2]}, "notes_on_the_results": {"doubts": ["The layer is crowded, in that its weakest molecule gains 0.6 eV less than a lone one in r²SCAN+rVV10. Any one molecule's loss can relieve that, so a fast loss may only thin the layer."]}}, "loss_by_H₂": {"equation": "C₃H₇Cl₂Si* + H₂ → C₃H₈Cl₂Si + H*", "doubts": ["Some of these results are doubtful; see the notes after them."], "reaction_energy_with_the_by_product_in_the_gas_eV": {"r²SCAN+rVV10": 1.14, "rev-vdW-DF2": 1.07, "optB88-vdW": 1.37, "HSE06-D3(BJ)": 1.24, "ωB97M-V": 1.33, "spread": "0.30 eV (26%)"}, "vibrations": "calculated", "log10_rate_per_molecule_per_second": {"r²SCAN+rVV10": [-20.7, -16.1, -13.0], "rev-vdW-DF2": [-20.4, -15.8, -12.8], "optB88-vdW": [-21.3, -16.5, -13.3], "HSE06-D3(BJ)": [-20.5, -15.9, -12.8], "ωB97M-V": [-22.7, -17.7, -14.3], "spread": [2.3, 1.9, 1.5]}, "notes_on_the_results": {"doubts": ["A stretch of its way has no located saddle, and a higher one may lie there.", "The layer is crowded, in that its weakest molecule gains 0.6 eV less than a lone one in r²SCAN+rVV10. Any one molecule's loss can relieve that, so a fast loss may only thin the layer."]}}, "notes_on_the_results": {"doubts": ["Its first molecule's energy is -0.54 eV in r²SCAN+rVV10, where the separate calculation of its reactions on the clean face gave -0.04, at another site or in another pose or cell."]}}}, "precursor_on_a_full_layer": {"TiN(100)": {"note": "These take the layer as given, though r²SCAN+rVV10 doesn't show it to stay at 150 °C.", "cell": "1.78 nm², with 202 atoms in the slab and its layer, 2×2 k-points and a cutoff of 540 eV", "not_searched": ["No attack on the inhibitor was searched, since none of the usual sorts suits it and this precursor.", "The clean face's reaction Ru(tmm)(CO)₃ → C₇H₅O₃Ru* + H*, by C–H scission, with the H going to the face's N wasn't searched here.", "The clean face's reaction Ru(tmm)(CO)₃ → RuC₇H₆O₃*, with new covalent bonds wasn't searched here."], "whole_molecule": {"held_by": "bonding of its O to the face's Ti", "shortest_distances_Å": {"its O to the face's Ti": 2.33}, "height_of_its_Ru_above_the_undisturbed_layer's_highest_heavy_atom_Å": -0.2, "bader_charge_of_the_bound_molecule_e": -0.04, "binding_energy_eV": {"r²SCAN+rVV10": -1.15, "rev-vdW-DF2": -0.89, "optB88-vdW": -1.19, "spread": "0.30 eV (26%)"}, "vibrations": "estimated", "desorption": {"log10_prefactor_per_second_at_250_C": 17.9, "log10_rate_constant_per_second": {"r²SCAN+rVV10": [5.1, 7.6, 9.2], "rev-vdW-DF2": [8.1, 10.0, 11.3], "optB88-vdW": [4.5, 7.1, 8.8], "spread": [3.6, 2.9, 2.5]}}}}, "Si₃N₄": {"cell": "1.16 nm², with 141 atoms in the slab and its layer, 1×1 k-points and a cutoff of 540 eV", "not_searched": ["No attack on the inhibitor was searched, since none of the usual sorts suits it and this precursor.", "The clean face's reaction Ru(tmm)(CO)₃ → RuC₇H₆O₃(NH₂)*, with what it took from the face in brackets wasn't searched here."], "whole_molecule": {"held_by": "no bond or hydrogen bond, going by distances", "shortest_distances_Å": {"its O to the face's H": 2.44}, "height_of_its_Ru_above_the_undisturbed_layer's_highest_heavy_atom_Å": 0.9, "bader_charge_of_the_bound_molecule_e": -0.01, "binding_energy_eV": {"r²SCAN+rVV10": -0.62, "rev-vdW-DF2": -0.55, "optB88-vdW": -0.83, "HSE06-D3(BJ)": -0.64, "ωB97M-V": -0.69, "spread": "0.28 eV (45%)"}, "vibrations": "estimated", "desorption": {"log10_prefactor_per_second_at_250_C": 17.6, "log10_rate_constant_per_second": {"r²SCAN+rVV10": [11.5, 12.7, "at once"], "rev-vdW-DF2": [12.3, "at once", "at once"], "optB88-vdW": [9.0, 10.7, 11.8], "HSE06-D3(BJ)": [11.2, 12.5, "at once"], "ωB97M-V": [10.7, 12.0, 12.9], "spread": [3.3, null, null]}}}}}, "precursor_on_a_layer_with_one_molecule_missing": {"TiN(100)": {"note": "These take the layer as given, though r²SCAN+rVV10 doesn't show it to stay at 150 °C.", "cell": "1.78 nm², with 188 atoms in the slab and its layer, 2×2 k-points and a cutoff of 540 eV", "not_searched": ["No attack on the inhibitor was searched, since none of the usual sorts suits it and this precursor.", "The clean face's reaction Ru(tmm)(CO)₃ → C₇H₅O₃Ru* + H*, by C–H scission, with the H going to the face's N wasn't searched here.", "The clean face's reaction Ru(tmm)(CO)₃ → RuC₇H₆O₃*, with new covalent bonds wasn't searched here."], "whole_molecule": {"held_by": "bonding of its O to the face's Ti", "shortest_distances_Å": {"its O to the face's Ti": 2.44}, "height_of_its_Ru_above_the_undisturbed_layer's_highest_heavy_atom_Å": -1.8, "bader_charge_of_the_bound_molecule_e": -0.07, "binding_energy_eV": {"r²SCAN+rVV10": -1.28, "rev-vdW-DF2": -0.99, "optB88-vdW": -1.31, "spread": "0.32 eV (25%)"}, "vibrations": "estimated", "desorption": {"log10_prefactor_per_second_at_250_C": 17.8, "log10_rate_constant_per_second": {"r²SCAN+rVV10": [3.5, 6.2, 8.1], "rev-vdW-DF2": [6.9, 9.0, 10.4], "optB88-vdW": [3.1, 5.9, 7.8], "spread": [3.8, 3.1, 2.6]}}}}, "Si₃N₄": {"cell": "1.16 nm², with 129 atoms in the slab and its layer, 1×1 k-points and a cutoff of 540 eV", "doubts": ["Some of these results are doubtful; see the notes after them."], "not_searched": ["No attack on the inhibitor was searched, since none of the usual sorts suits it and this precursor.", "The clean face's reaction Ru(tmm)(CO)₃ → RuC₇H₆O₃(NH₂)*, with what it took from the face in brackets wasn't searched here."], "whole_molecule": {"held_by": "no bond or hydrogen bond, going by distances", "shortest_distances_Å": {"its C to an inhibitor's Cl": 3.37}, "height_of_its_Ru_above_the_undisturbed_layer's_highest_heavy_atom_Å": 1.8, "bader_charge_of_the_bound_molecule_e": -0.02, "binding_energy_eV": {"r²SCAN+rVV10": -0.52, "rev-vdW-DF2": -0.44, "optB88-vdW": -0.66, "HSE06-D3(BJ)": -0.54, "ωB97M-V": -0.57, "spread": "0.22 eV (42%)"}, "vibrations": "estimated", "desorption": {"log10_rate_constant_per_second": {"r²SCAN+rVV10": [12.7, "at once", "at once"], "rev-vdW-DF2": ["at once", "at once", "at once"], "optB88-vdW": [11.0, 12.3, 13.1], "HSE06-D3(BJ)": [12.5, "at once", "at once"], "ωB97M-V": [12.1, "at once", "at once"]}}}, "fastest_reaction_by_r²SCAN+rVV10_at_250_C": {"equation": "Ru(tmm)(CO)₃ → Ru(tmm)(CO)₂* + CO, at another place", "doubts": ["Some of these results are doubtful; see the notes after them."], "sort": "loss of its CO to the gas, at another place", "lengths_at_its_top_Å": {"Ru–C, parting": 3.31, "Ru–N, forming": 3.55}, "reaction_energy_with_the_by_product_in_the_gas_eV": {"r²SCAN+rVV10": 1.5, "rev-vdW-DF2": 1.58, "optB88-vdW": 1.32, "HSE06-D3(BJ)": 1.43, "ωB97M-V": 1.18, "spread": "0.40 eV (27%)"}, "desorption_barrier_of_the_by_product_eV": {"r²SCAN+rVV10": 0.13, "rev-vdW-DF2": 0.12, "optB88-vdW": 0.18, "HSE06-D3(BJ)": 0.14, "ωB97M-V": 0.14, "spread": "0.06 eV (46%)"}, "vibrations": "from the clean face and estimated", "log10_prefactor_per_second_at_250_C": 13.4, "notes_on_the_results": {"doubts": ["Its saddle wasn't followed down to the reactants and the products."]}}, "notes_on_the_results": {"doubts": ["D3's coefficients for Ru switch near these structures, by a step of about 0.13 eV for each such atom, so HSE06-D3(BJ)'s values are less sure."]}}}, "comparison": {"about": "These are calculated steps on ideal slabs, and no forecast of whether or where a film grows, even where the methods agree. A rule that we built on such steps called 22 of 50 published cases of selective deposition rightly (44%), where always saying “no selectivity” gets 25. What follows comes from the same states as the rates above. The precursor's uptake is how often an empty site gains it for at least a second. Where the bound molecule stays that long, every collision is assumed to count, less any that a calculated saddle before that state turns back. Otherwise it's the collisions times the chance of its likeliest reaction that leaves its central atom there. It has a range where a product can fall back or carry that atom off, or where the whole molecule, if it ignored its neighbours, would fill most sites but leaves within a second, as the further step that uses that state up takes a second or no time. Where r²SCAN+rVV10 has a by-product leave within that second, its calculated exit is the further step, and gives no range. By our own criterion the inhibitor stays where a lone molecule takes the layer's form within 100 s at 100 Pa, and then can't return to the gas within a second. A form that loses an H to a metal, or an acidic one to a bare metallic nitride's N or a metal's adsorbed O (whose hop to the metal is assumed), stays instead unless it's over 0.2 eV uphill in free energy, with that H adsorbed or gone as H₂ at 0.1 Pa, and always where we lack the H's energy. The layer is then taken to be complete, unless heat removes one of its molecules, or takes one over the top of a scission on a metal (other than a β hydrogen's), within a second, which may only thin it, and the precursor then has no rate. Nor has it where a form that wouldn't last crosses such a top, or loses one of two fragments other than H, sooner than it returns to the gas. Otherwise, where no form stays the surface is taken to be clean, though a few molecules may still break there, and where only another form does, whose layer wasn't calculated, the precursor has no rate. A layer is full by our own cut-off on what a further molecule gains, and a missing molecule's site is as it was before the inhibitor came. Further bonds, cross-links and reactions of a molecule's leftover ligands are left out, and only a few sorts of loss were searched. A form that has given off a by-product is assumed not to return, though on a hydroxylated oxide it might, by taking a neighbouring OH's proton.", "the_inhibitor's_fate": {"TiN(100)": {"note": "These leave out its decomposition, which has no calculated rate.", "r²SCAN+rVV10": ["stays in another form", "stays unless it decomposes", "stays unless it decomposes"], "rev-vdW-DF2": ["stays unless it decomposes", "stays unless it decomposes", "stays unless it decomposes"], "optB88-vdW": ["stays unless it decomposes", "stays unless it decomposes", "stays unless it decomposes"]}, "Si₃N₄": {"r²SCAN+rVV10": ["stays", "stays", "stays"], "rev-vdW-DF2": ["stays", "stays", "stays"], "optB88-vdW": ["stays", "stays", "stays"], "HSE06-D3(BJ)": ["stays", "stays", "stays"], "ωB97M-V": ["stays", "stays", "stays"]}}, "log10_of_the_precursor's_uptake_on_TiN(100)_over_that_on_Si₃N₄": {"without the inhibitor": {"r²SCAN+rVV10": ["9.8 to 14.6", "7.6 to 13.8", "4.3 to 12.1"], "rev-vdW-DF2": ["6.8 to 14.6", "3.6 to 12.0", "0.9 to 9.7"], "optB88-vdW": ["6.6 to 12.8", "3.6 to 11.2", "0.9 to 9.0"], "spread": [3.2, 4.0, 3.4]}}, "at_250_C": {"the inhibitor": "By r²SCAN+rVV10, on TiN(100) the inhibitor stays unless it decomposes, and on Si₃N₄ it stays. On TiN(100) one more molecule would still lower the free energy, by about 0.1 eV, so a real layer may be denser, and may block better. On TiN(100) each of its molecules keeps a reactive group on its Si, whose further reactions are left out. On TiN(100) no rate is given for the layer's loss by heat. On Si₃N₄ each of its molecules keeps a reactive group on its Si, whose further reactions are left out.", "without the inhibitor": "By r²SCAN+rVV10, on TiN(100) the precursor is taken up by reacting (Ru(tmm)(CO)₃ → Ru(tmm)(CO)₂* + CO*), at about 10^3 s⁻¹, or at about 10^4 s⁻¹ if the product of another path (Ru(tmm)(CO)₃ → RuC₇H₆O₃*, with new covalent bonds), which can fall back, is used up at once. On Si₃N₄ the precursor is taken up by reacting (Ru(tmm)(CO)₃ → Ru(tmm)(CO)₂* + CO), at about 10^-10 s⁻¹, or at about 10^-5 s⁻¹ if the product of another path (N–H* + Ru(tmm)(CO)₃ → N–Ru(CO)₃(tmm·H)*), which can fall back, is used up at once. Its calculated uptake is at least tenfold faster on TiN(100) by all 3 methods."}}, "run_times": {"about": "Measured hours of all the calculations that this pair draws on, most of which other records share. A card is a GPU.", "programs": ["dft", "dft", "PET-MAD-S 1.6.0", "dft-python", "simple-dftd3 1.7"], "r²SCAN+rVV10": {"core_hours": 1656.76}, "rev-vdW-DF2": {"core_hours": 145.15}, "optB88-vdW": {"core_hours": 159.88}, "HSE06-D3(BJ)": {"core_hours": 37.22, "card_hours": 0.12}, "ωB97M-V": {"core_hours": 157.76, "card_hours": 0.24}, "searches, and other runs": {"core_hours": 659.85, "card_hours": 0.26}}}